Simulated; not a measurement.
{"film": "Mo", "face": "Mo(110)", "precursor": "Mo(CH2CHCH2)4", "co_reactants": ["O3", "H2"], "about": "A calculated cycle of thermal atomic layer deposition (ALD), in growth on one face of the film itself, so it says nothing of nucleation on another material. Its values are calculated, and use a measurement only where they say so. The precursor and the process may never have been tried, and volatility wasn't calculated. * marks an adsorbed species, (g) a gas and (s) a solid. Formulas show which atoms are joined, and no multiple bonds.", "caveat": "In rev-vdW-DF2's tests of this slab with Cl, CO and an adatom, a finer k-mesh than the energies' moved an energy of adsorption by up to 0.03 eV (1.5%), a wider cell (where the site was the same) by 0.02 eV (0.8%), and more held layers by 0.02 eV (0.9%), where the percentages are of those energies' mean size.", "series": ["Thermal ALD on Mo(110) with O3 and then H2, in which the metal's precursor changes", "Thermal ALD on Mo(110) from Mo(CH2CHCH2)4, in which the co-reactant changes", "Thermal ALD from Mo(CH2CHCH2)4 and O3 and then H2, in which the film or its face changes"], "conditions": "Mo(CH2CHCH2)4 at 10 Pa for 2 s, then O3 at 100 Pa for 10 s, then H2 at 100 Pa for 10 s, each followed by 5 s in vacuum.", "method": {"slab": "The slab was cut from the crystal at rev-vdW-DF2's lattice (a = 3.149 Å), and is 6.7 Å thick, with its lowest 50% of atoms held.", "dft": "Plane-wave PAW DFT in our DFT code. Each adsorbed fragment and each step was calculated alone on a slab about 11 to 14 Å wide. Learned potentials proposed poses and paths, and rev-vdW-DF2 gave the structures and the adsorbates' harmonic vibrations. r²SCAN+rVV10, optB88-vdW and RPBE are single points on those. optB88-vdW is close kin to rev-vdW-DF2, so their agreement shows little. RPBE has no dispersion, and can leave a molecule unbound on those structures, which acts as a false barrier to its landing, so its kinetics means little for bulky precursors.", "network": "The steps were listed by rule: the loss of each ligand, the scissions of small fragments, chosen transfers of H and of ligands, and the ways to volatile products. A step outside that list may be faster. A metal complex or silane that any of our cycles doses is taken only in the pose in which it lands, even where a step makes it on the face. Some have a form that is lower by 0.2 to about 2 eV, so such a step can be far too slow. A larger ligand breaks down only by the one or two routes that a rough search with the learned potential PET-MAD found easiest, and takes H in one order. That choice matters: for one Ru precursor, adding other cycles' carbon fragments cut the growth 7 to 600 times, and the precursor's own deposition thousands of times.", "rates": "Harmonic transition-state theory, on the adsorbates' own modes less a saddle's lowest, with those under 50 cm⁻¹ raised to that, and ideal gases with their full entropy. There's no tunnelling, and equivalent paths count once. Diffusion and a molecule's landing in its adsorbed state are assumed to have no barrier. An atom joins or leaves a solid, with no barrier, as a bare adatom. On a flat face a lone one usually lies well above the solid, so the last ligand may leave more easily at a real step or island. A metal atom can also do so with one of the face's O, as at a kink, and in a further run with one halogen. Either can give etching, which may or may not be real. Where DFT's layers of a compound film's own elements, or of Al or Zn, gather into islands, atoms also pass straight between those and the solids, which can speed etching as well as growth, though a step's values are a lone adatom's. Other atoms first have to leave theirs.", "simulation": "Our own mean-field rate equations, with 15 sites a nm² and nothing fitted to measurements, ran from the clean face for up to 100 cycles. Residues can go on building up for thousands, so even a growth that isn't marked as still changing may later fall, or stop. By-products never return, one with a metal, Si or B but no C or H leaves no faster than its vapour pressure in that functional allows (where it isn't also a reactant, and the calculated solids and 100 Pa of O2 can make it up; RPBE's is often many powers of ten above the others', and can give false etching), and the face keeps its structure. In a cycle, residues stay on top and block the face, and a solid that their chemical potentials favour is only noted. The precursor was also run by itself, on the steps that all its cycles on this face share, and once more with its metal's carbides, nitrides, oxides and phosphides free to grow and one atomic layer of the film within reach. Any carbon of its own can also become graphite, with no barrier, in a third such run, and in no other. In those three its own O, and its N except on a nitride, are crowded as its other fragments are. No other solid has a surface of its own, so the model can miss the growth of an oxide that ends a real window. The cycles ended sooner only where they repeated exactly, or were very slow to integrate. Any others are marked as still changing if their deposit varied by over 5% plus 0.005 atoms a nm² in the last 30, unless they swing. A swing's mean can depend on the time steps. Bare foreign adatoms that are under 1e-20 a site name no solid, unless the face also holds islands of them, or bare carbon chains.", "crowding": "A fragment's binding weakens as in DFT's layers of it, or of one with the same two or more atoms other than H, and steeply beyond the densest, which a small cell can make too sharp for a large ligand. Any other, and NH3, is raised by the layer's spreading pressure times its van der Waals footprint, and if it's volatile by at most its binding. Any attraction in DFT's layers is left out, unless single atoms gather into islands. A gas with a calculated vapour pressure counts as volatile above 1e-4 Pa, a sharp switch that can itself start or stop the growth. Only this cycle's own layers lend their curves, so another cycle on this face may crowd the same fragment differently. A molecule that may lie on top of the layer takes almost no room, so one that evaporates slowly can pile up past a layer. A metal complex's saddle is raised as its reactants are, and any other by the mean of its two sides. There are no hydrogen bonds between unlike species, so NH3 and H2O are hindered too much. In 5678 of our rev-vdW-DF2 calculations of a fragment or a saddle in a layer of another, made after this rule was chosen, the mean rise was 0.52 eV, and 0.80 eV by this rule, whose mean error was 0.50 eV (77% of the rises' mean size). 40% of those layers were of O, CO, Cl or F, and 75% on pure metals. A full layer can jam, since a step's products need their whole size in it, which can give a false lack of growth. Growth can be very sensitive to those sizes: making one residue 7% smaller cut one cycle's a hundredfold, and giving fragments that differ only in H their own sizes, in place of one, moved some onsets by over 200 K, in several functionals alike. The model also assumes that H crowds only H, that bare metal atoms crowd only each other, that a co-reactant's own O, N, halogen, Si, B, Al or Zn species crowd only each other (but for O beside a halide or oxide precursor), and that all the rest crowd each other. In DFT's layers those groups do crowd each other. The assumption stands in for a real layer's defects and for reactions on top of it, so the groups' amounts can add up to more than a real face holds. One further run has a single group. Where a layer was calculated in two cells, and its lone fragment binds more strongly in the wider one than in the narrower, that gain is left out, as is any smaller repulsion."}, "checks_against_measurements": ["This model missed our pass mark against published processes (70% of each outcome right, and temperatures within 50 K, better than guessing their median and 75% in order). So did an earlier version, whose cases guided its changes. It ran at its own doses, on flat faces, and is fitted to no case, but wasn't built blind to any. Growth counted, self-limited or not, at any temperature that the paper tried, unless one foreign solid stayed favoured. The figures are rev-vdW-DF2's. Its new cases are too few for a pass. Of 6 processes that grew the metal, it grew it in 3, but all of those are just old cases with one more dose. In 6 that grew an oxide or a nitride, it grew no metal, but nothing else either. For 7 precursors, its temperatures of decomposition were a mean 219 K from the published ones (42% of the absolute temperature; +162 K with its sign), or 120 K (23%; +40 K) if their carbon can become graphite, against 85 K for guessing their median. Many of the published ones are only upper bounds, and one is disputed. On the old cases, which are no test of the changes, it grew the metal in 19 of the 24 that did (RPBE in 4, and rev-vdW-DF2 in 2 if every adsorbate crowds every other), and wrongly in 3 of the 11 that didn't. It was off by 78 K (16%; +58 K) in 18 lowest reported temperatures of growth, against 47 K for guessing, and by 267 K (50%; +255 K) in 8 of decomposition, or 126 K (24%; +37 K) with graphite, against 86 K. Temperatures outside 50 to 650 °C count as those ends, and without graphite 9 of the 15 precursors didn't decompose below 650 °C. Most of the processes that grew the metal burn the ligands of Ru, Rh or Ir, and none confirms the model's growth from a chloride, or of a silicide or an aluminide.", "Against the tabulated enthalpies of 26 whole reactions of 12 precursors (halides, carbonyls and RuO₄), for each molecule of precursor, the mean absolute error was 1.57 eV (47% of the mean size) in rev-vdW-DF2, 1.59 (47%) in r²SCAN+rVV10, 1.94 (57%) in optB88-vdW and 1.76 (52%) in RPBE. Every one was too far uphill in every method, so the methods' spread doesn't show this error. VASP repeated three of them in all but RPBE, and was a further 0.05 to 0.36 eV uphill (2% to 13% of the error). In rev-vdW-DF2, 93 differences between them of over 0.3 eV (5.1 on average) were 15% off, and 95% had the right sign. So rev-vdW-DF2 missed our pass mark (0.5 eV and 15%). For 3 that burn two precursors' ligands, the mean absolute error was 5.53 eV (8.9% of the mean size) in rev-vdW-DF2, 4.46 (7.1%) in r²SCAN+rVV10, 5.67 (9.1%) in optB88-vdW and 4.88 (7.8%) in RPBE. So rev-vdW-DF2 missed our pass mark (the same).", "Against 15 barriers of small molecules on Ru, Rh, Ir and NiAl, derived from measurements (three are those of functionals that match molecular beams, one of them RPBE), the mean absolute error was 0.41 eV (46% of the mean size) in rev-vdW-DF2, 0.50 (55%) in r²SCAN+rVV10, 0.35 (39%) in optB88-vdW and 0.16 (18%) in RPBE. On average rev-vdW-DF2 put the 7 from the gas 0.56 eV (77%) too low, the 5 splittings on the surface 0.29 eV (31%) too low and the 3 recombinations 0.28 eV (22%) too high. In rev-vdW-DF2, 29 differences between them of over 0.2 eV (0.87 on average) were 58% off, and 86% had the right sign. So rev-vdW-DF2 missed our pass mark (0.2 eV and 25%, with differences under 50% off and 85% right in sign). RPBE met it. Trends between faces are barely tested. No measured case had a halogen, a precursor or a large ligand, or was on Mo or a silicide.", "Against 9 binding energies of H, O and small molecules on Ru, Rh and Ir, derived from measurements, the mean absolute error was 0.33 eV (29% of the mean size) in rev-vdW-DF2, 0.49 (43%) in r²SCAN+rVV10, 0.33 (29%) in optB88-vdW and 0.29 (25%) in RPBE. In rev-vdW-DF2, all of them were too strong. RPBE's error is mostly that of NH₃ and two alkanes, which it binds too weakly or not at all. In rev-vdW-DF2, 7 differences between them of over 0.2 eV (0.61 on average) were 25% off, and 100% had the right sign. So rev-vdW-DF2 missed our pass mark (0.2 eV and 25%, with differences under 50% off and 85% right in sign). Trends between faces are barely tested. No measured case had a halogen, a precursor or a large ligand, or was on Mo or a compound."], "this_network": {"fragments": 57, "steps": {"with a saddle": 103, "with no saddle on their lowest proposed path": 1, "with an estimated top": 8, "dropped, since a fragment of theirs falls apart by itself": 1, "left out for want of a value": 2}, "layers": 11, "left_out": ["Mo(CH2CHCH2)2* + H* → Mo(CH2CHCH2)* + CH3CHCH2*", "Mo(CH2CHCH2)2* + O* → Mo(CH2CHCH2)(CH2CHCH)* + OH*"]}, "how_steps_are_given": "Each functional's list is the reaction energy and the barrier (electronic, in eV), and log10 of the rate constant per second at 200, 300 and 400 °C. All are for the bare face, and count from reactants that lie apart, so crowding changes them. A rate is the constant times each reactant's coverage, and a landing's is for one site at its dose's pressure. The bonds and the prefactor are rev-vdW-DF2's, and the prefactor goes with the electronic barrier at 300 °C. The lists of fastest steps rank only scissions, chosen transfers and desorption, and not additions or most other reverse steps, which may be faster.", "cycle": {"simulation": "rev-vdW-DF2's at 375 °C", "outcome": "self-limited growth", "its last cycle's balance for each Mo atom, to two figures, without traces but with side reactions, which an endless supply of gas can make huge": "Mo(CH2CHCH2)4(g) + 1.3e+07 O3(g) → Mo(s) + 12 CO2(g) + 9 H2(g) + 1.9e+07 O2(g) + H2O(g)", "route": "One closed route along that cycle's net flows, for one unit of Mo. Others run beside it, so its net reaction needn't be the balance. On balance this route takes up no H2.", "net": {"reaction": "Mo(CH2CHCH2)4(g) + 8 O3(g) → Mo(s) + 12 CO2(g) + 10 H2(g)", "electronic energy, and free energy at 200, 300 and 400 °C with each gas at 1 bar, in eV": {"rev-vdW-DF2": [-58.34, -67.73, -69.38, -71.05], "r²SCAN+rVV10": [-61.0, -70.39, -72.05, -73.71], "optB88-vdW": [-58.92, -68.31, -69.97, -71.63], "RPBE": [-59.78, -69.17, -70.83, -72.49]}, "agreement": "The functionals agree on the sign at 300 °C, where they differ by up to 2.67 eV, or 4% of its mean size.", "by_other_methods": {"about": "Enthalpy at 298 K, partly from measurement. The gases and the solid's free atoms are in each method, in Gaussians, with rev-vdW-DF2's vibrations. The atoms condense by their elements' measured enthalpies of sublimation (CRC Handbook, 2000), and a compound forms from its elements in rev-vdW-DF2. It has no spin–orbit coupling, whose lowering of a heavy atom would put deposition further downhill. No rate or simulation uses it. Against the tabulated enthalpies of 12 reductions of gaseous halides and oxides by H₂, the mean absolute error was 0.46 eV (20% of the mean size) in ωB97M-V, 0.55 (23%) in ωB97M(2) and 0.35 (15%) in CCSD(T). So ωB97M-V missed our pass mark (0.5 eV and 15%). On the 26 reactions by which the slabs' methods were checked, the mean absolute error was 0.72 eV (21% of the mean size) in ωB97M-V, 0.85 (25%) in ωB97M(2) and 0.32 (9.4%) in CCSD(T). On the 3 that burn ligands, the mean absolute error was 1.68 eV (2.7% of the mean size) in ωB97M-V, 1.68 (2.7%) in ωB97M(2) and 0.32 (2.1%) in CCSD(T) (on the 1 that gave a value). No scored case had Rh or Ir.", "enthalpy_at_25_°C_eV": {"CCSD(T)": -64.31, "ωB97M-V": -66.47, "ωB97M(2)": -65.88}}}, "doses": [{"dose": "Mo(CH2CHCH2)4", "sum": "Mo(CH2CHCH2)4(g) → Mo(s) + 10 H2(g) + 6 C2*", "steps": [{"step": "Mo(CH2CHCH2)4(g) → Mo(CH2CHCH2)4*", "rev-vdW-DF2": [-2.42, 0.0, 3.7, 3.7, 3.6], "r²SCAN+rVV10": [-2.95, 0.0, 3.7, 3.7, 3.6], "optB88-vdW": [-2.16, 0.0, 3.7, 3.7, 3.6], "RPBE": [-0.26, 0.0, 3.7, 3.7, 3.6]}, {"step": "Mo(CH2CHCH2)4* → Mo(CH2CHCH2)3(CH2CHCH)* + H*", "rev-vdW-DF2": [-4.42, 0.53, 7.9, 8.7, 9.4], "r²SCAN+rVV10": [-4.67, 0.66, 6.5, 7.6, 8.4], "optB88-vdW": [-4.1, 0.61, 7.1, 8.1, 8.8], "RPBE": [-3.17, 0.92, 3.7, 5.3, 6.4], "bonds_at_the_saddle": "C–H 1.31 Å", "log10_prefactor": 13.4}, {"step": "Mo(CH2CHCH2)3(CH2CHCH)* → Mo(CH2CHCH2)3* + CH2CHCH*", "note": "Its top isn't a converged saddle, but is held where a learned potential's was.", "rev-vdW-DF2": [-0.34, 1.57, -2.0, 0.9, 3.0], "r²SCAN+rVV10": [-0.36, 1.68, -3.2, 0.0, 2.2], "optB88-vdW": [-0.35, 1.44, -0.6, 2.1, 4.0], "RPBE": [-0.66, 1.12, 2.8, 4.9, 6.4], "log10_prefactor": 14.7}, {"step": "Mo(CH2CHCH2)3* → Mo(CH2CHCH2)2* + CH2CHCH2*", "rev-vdW-DF2": [-1.26, 0.07, 12.2, 12.3, 12.4], "r²SCAN+rVV10": [-1.43, 0.07, 12.2, 12.3, 12.4], "optB88-vdW": [-1.13, 0.08, 12.1, 12.2, 12.3], "RPBE": [-1.07, 0.09, 12.0, 12.1, 12.2], "bonds_at_the_saddle": "Mo–C 2.65 Å", "log10_prefactor": 12.9}, {"step": "Mo(CH2CHCH2)2* → Mo(CH2CHCH2)(CH2CHCH)* + H*", "rev-vdW-DF2": [-0.03, 0.62, 7.9, 8.9, 9.6], "r²SCAN+rVV10": [-0.04, 0.68, 7.3, 8.4, 9.1], "optB88-vdW": [-0.09, 0.65, 7.6, 8.7, 9.4], "RPBE": [-0.26, 0.66, 7.5, 8.6, 9.3], "bonds_at_the_saddle": "C–H 1.68 Å", "log10_prefactor": 14.3}, {"step": "Mo(CH2CHCH2)(CH2CHCH)* → Mo(CH2CHCH2)* + CH2CHCH*", "rev-vdW-DF2": [-0.05, 0.9, 3.7, 5.3, 6.4], "r²SCAN+rVV10": [-0.03, 0.95, 3.2, 4.9, 6.1], "optB88-vdW": [-0.02, 0.9, 3.7, 5.3, 6.4], "RPBE": [0.09, 1.02, 2.5, 4.3, 5.6], "bonds_at_the_saddle": "Mo–C 3.18 Å", "log10_prefactor": 13.2}, {"step": "CH2CHCH2* → CH2CHCH* + H*", "times": "2", "rev-vdW-DF2": [-0.37, 0.53, 9.2, 10.0, 10.6], "r²SCAN+rVV10": [-0.41, 0.58, 8.7, 9.6, 10.3], "optB88-vdW": [-0.37, 0.54, 9.1, 9.9, 10.5], "RPBE": [-0.35, 0.57, 8.9, 9.7, 10.4], "bonds_at_the_saddle": "C–H 1.76 Å", "log10_prefactor": 14.7}, {"step": "CH2CHCH* → CHCHCH* + H*", "times": "4", "rev-vdW-DF2": [-0.43, 0.39, 10.3, 10.8, 11.2], "r²SCAN+rVV10": [-0.51, 0.4, 10.2, 10.7, 11.1], "optB88-vdW": [-0.37, 0.41, 10.0, 10.6, 11.0], "RPBE": [-0.35, 0.4, 10.1, 10.7, 11.1], "bonds_at_the_saddle": "C–H 1.53 Å", "log10_prefactor": 14.2}, {"step": "CHCHCH* → C2H2* + CH*", "times": "4", "rev-vdW-DF2": [-1.16, 0.17, 11.2, 11.5, 11.7], "r²SCAN+rVV10": [-1.32, 0.15, 11.5, 11.8, 11.9], "optB88-vdW": [-1.18, 0.18, 11.1, 11.5, 11.7], "RPBE": [-1.22, 0.16, 11.4, 11.6, 11.9], "bonds_at_the_saddle": "C–C 1.84 Å", "log10_prefactor": 13.1}, {"step": "C2H2* → CHC* + H*", "times": "4", "rev-vdW-DF2": [-0.03, 1.07, 3.5, 5.3, 6.5], "r²SCAN+rVV10": [-0.08, 1.12, 3.0, 4.8, 6.1], "optB88-vdW": [-0.01, 1.1, 3.2, 5.0, 6.3], "RPBE": [0.01, 1.12, 3.0, 4.9, 6.2], "bonds_at_the_saddle": "C–H 1.69 Å", "log10_prefactor": 14.7}, {"step": "CHC* → C2* + H*", "times": "4", "rev-vdW-DF2": [-0.15, 1.0, 3.8, 5.5, 6.6], "r²SCAN+rVV10": [-0.21, 1.02, 3.6, 5.3, 6.5], "optB88-vdW": [-0.14, 1.05, 3.3, 5.1, 6.3], "RPBE": [-0.1, 1.05, 3.3, 5.0, 6.3], "bonds_at_the_saddle": "C–H 1.39 Å", "log10_prefactor": 14.3}, {"step": "CH* → C* + H*", "times": "4", "rev-vdW-DF2": [-0.01, 1.11, 2.3, 4.2, 5.5], "r²SCAN+rVV10": [-0.03, 1.18, 1.5, 3.5, 4.9], "optB88-vdW": [0.04, 1.17, 1.6, 3.6, 5.0], "RPBE": [0.16, 1.24, 0.9, 3.0, 4.5], "bonds_at_the_saddle": "C–H 1.53 Å", "log10_prefactor": 13.9}, {"step": "2 C* → C2*", "times": "2", "rev-vdW-DF2": [-0.13, 1.65, -4.3, -1.3, 0.9], "r²SCAN+rVV10": [-0.1, 1.72, -5.0, -1.9, 0.4], "optB88-vdW": [-0.21, 1.57, -3.5, -0.6, 1.4], "RPBE": [-0.35, 1.39, -1.5, 1.1, 2.8], "bonds_at_the_saddle": "C–C 2.06 Å", "log10_prefactor": 13.2}, {"step": "2 H* → H2*, with no saddle by assumption", "times": "10", "note": "Many starts of H2* fell apart as they relaxed on the learned potential PET-MAD, so the simulation lets it split and rejoin with no saddle, beside any path that has one. DFT didn't test that.", "reaction_energy_eV": {"rev-vdW-DF2": 1.01, "r²SCAN+rVV10": 1.13, "optB88-vdW": 0.99, "RPBE": 0.95}}, {"step": "H2* → H2(g)", "times": "10", "rev-vdW-DF2": [0.4, 0.4, 10.5, 11.1, 11.6], "r²SCAN+rVV10": [0.49, 0.49, 9.5, 10.3, 10.9], "optB88-vdW": [0.35, 0.35, 11.0, 11.6, 11.9], "RPBE": [0.21, 0.21, 12.6, 12.8, 13.0], "log10_prefactor": 14.7}, {"step": "MoO(CH2CHCH2)* → MoO* + CH2CHCH2*", "note": "Its lowest proposed path had no saddle. Any further barrier is the height of a pose on that path over the lowest one.", "rev-vdW-DF2": [0.42, 1.17, -0.1, 2.1, 3.6], "r²SCAN+rVV10": [0.42, 1.26, -1.0, 1.3, 3.0], "optB88-vdW": [0.45, 1.18, -0.2, 2.0, 3.5], "RPBE": [0.53, 1.29, -1.3, 1.1, 2.8], "log10_prefactor": 12.4}, {"step": "MoO* → Mo(s) + O*, as at a kink, with no saddle by assumption", "reaction_energy_eV": {"rev-vdW-DF2": -1.58, "r²SCAN+rVV10": -1.63, "optB88-vdW": -1.51, "RPBE": -1.52}}, {"step": "Mo(CH2CHCH2)* + O* → MoO(CH2CHCH2)*", "rev-vdW-DF2": [-0.08, 0.78, 4.7, 6.2, 7.3], "r²SCAN+rVV10": [-0.11, 0.81, 4.4, 6.0, 7.1], "optB88-vdW": [-0.12, 0.72, 5.4, 6.8, 7.8], "RPBE": [-0.2, 0.62, 6.5, 7.7, 8.6], "bonds_at_the_saddle": "Mo–O 2.81 Å", "log10_prefactor": 13.1}]}, {"dose": "O3", "sum": "8 O3(g) + 6 C2* → 12 CO2(g)", "steps": [{"step": "O3(g) → 3 O*", "times": "8", "note": "No minimum was found for O3*, whose pieces stand for it.", "rev-vdW-DF2": [-14.06, 0.0, 5.1, 5.0, 5.0], "r²SCAN+rVV10": [-15.0, 0.0, 5.1, 5.0, 5.0], "optB88-vdW": [-14.25, 0.0, 5.1, 5.0, 5.0], "RPBE": [-12.78, 0.0, 5.1, 5.0, 5.0]}, {"step": "C2* + O* → CCO*", "times": "6", "rev-vdW-DF2": [2.17, 2.7, -15.2, -10.2, -6.7], "r²SCAN+rVV10": [2.36, 2.87, -17.0, -11.7, -8.0], "optB88-vdW": [2.22, 2.74, -15.7, -10.6, -7.0], "RPBE": [1.98, 2.7, -15.2, -10.2, -6.7], "bonds_at_the_saddle": "C–O 1.58 Å", "log10_prefactor": 13.5}, {"step": "CCO* → CO* + C*", "times": "6", "rev-vdW-DF2": [-0.3, 0.84, 4.9, 6.4, 7.5], "r²SCAN+rVV10": [-0.37, 0.89, 4.4, 6.1, 7.2], "optB88-vdW": [-0.3, 0.79, 5.4, 6.9, 7.9], "RPBE": [-0.23, 0.64, 7.0, 8.2, 9.1], "bonds_at_the_saddle": "C–C 1.78 Å", "log10_prefactor": 13.9}, {"step": "C* + O* → CO*", "times": "6", "rev-vdW-DF2": [1.73, 2.56, -13.8, -9.0, -5.7], "r²SCAN+rVV10": [1.88, 2.79, -16.1, -11.0, -7.4], "optB88-vdW": [1.71, 2.54, -13.5, -8.8, -5.5], "RPBE": [1.4, 2.42, -12.3, -7.8, -4.7], "bonds_at_the_saddle": "C–O 1.88 Å", "log10_prefactor": 13.5}, {"step": "CO* + O* → CO2*", "times": "12", "rev-vdW-DF2": [1.47, 1.74, -5.9, -2.7, -0.4], "r²SCAN+rVV10": [1.56, 1.86, -7.2, -3.8, -1.3], "optB88-vdW": [1.51, 1.76, -6.1, -2.8, -0.5], "RPBE": [1.58, 1.77, -6.2, -2.9, -0.6], "bonds_at_the_saddle": "C–O 1.66 Å", "log10_prefactor": 12.6}, {"step": "CO2* → CO2(g)", "times": "12", "rev-vdW-DF2": [1.55, 1.55, 0.1, 3.0, 5.0], "r²SCAN+rVV10": [1.77, 1.77, -2.2, 1.0, 3.3], "optB88-vdW": [1.54, 1.54, 0.2, 3.1, 5.1], "RPBE": [0.58, 0.58, 10.5, 11.6, 12.3], "log10_prefactor": 16.7}]}]}, "competing_reactions": {"fastest_steps_of_each_reactant_and_ligand": {"Mo(CH2CHCH2)4*": [{"step": "Mo(CH2CHCH2)4* → Mo(CH2CHCH2)3(CH2CHCH)* + H*", "values": "as above"}, {"step": "Mo(CH2CHCH2)4* → Mo(CH2CHCH2)3* + CH2CHCH2*", "rev-vdW-DF2": [-4.38, 0.66, 5.3, 6.6, 7.6], "r²SCAN+rVV10": [-4.62, 0.64, 5.5, 6.8, 7.8], "optB88-vdW": [-4.08, 0.55, 6.5, 7.6, 8.4], "RPBE": [-3.48, 0.44, 7.7, 8.6, 9.3], "bonds_at_the_saddle": "Mo–C 2.67 Å", "log10_prefactor": 12.5}, {"step": "Mo(CH2CHCH2)4* + O* → Mo(CH2CHCH2)3(CH2CHCH)* + OH*", "rev-vdW-DF2": [-3.3, 1.22, -0.8, 1.5, 3.0], "r²SCAN+rVV10": [-3.5, 1.38, -2.5, 0.0, 1.8], "optB88-vdW": [-2.99, 1.28, -1.4, 0.9, 2.6], "RPBE": [-2.06, 1.51, -3.8, -1.1, 0.9], "bonds_at_the_saddle": "C–H 1.53 Å, H–O 1.24 Å", "log10_prefactor": 12.2}, {"step": "Mo(CH2CHCH2)4* → Mo(CH2CHCH2)4(g)", "rev-vdW-DF2": [2.42, 2.42, -12.2, -7.2, -3.6], "r²SCAN+rVV10": [2.95, 2.95, -17.9, -11.8, -7.6], "optB88-vdW": [2.16, 2.16, -9.5, -4.9, -1.7], "RPBE": [0.26, 0.26, 10.7, 11.8, 12.5], "log10_prefactor": 14.1}], "H2*": [{"step": "H2* → 2 H*", "rev-vdW-DF2": [-1.01, 0.07, 12.9, 12.9, 13.0], "r²SCAN+rVV10": [-1.13, 0.05, 13.0, 13.1, 13.1], "optB88-vdW": [-0.99, 0.09, 12.7, 12.8, 12.8], "RPBE": [-0.95, 0.07, 12.9, 12.9, 12.9], "bonds_at_the_saddle": "H–H 1.02 Å", "log10_prefactor": 13.5}, {"step": "H2* → H2(g)", "values": "as above"}], "CH2CHCH2*": [{"step": "CH2CHCH2* → CH2CHCH* + H*", "values": "as above"}, {"step": "CH2CHCH2* + O* → CH2CHCH* + OH*", "rev-vdW-DF2": [0.74, 1.36, -0.3, 2.0, 3.7], "r²SCAN+rVV10": [0.76, 1.41, -0.9, 1.5, 3.3], "optB88-vdW": [0.75, 1.43, -1.1, 1.4, 3.2], "RPBE": [0.76, 1.41, -0.9, 1.6, 3.3], "bonds_at_the_saddle": "C–H 1.55 Å, H–O 1.22 Å", "log10_prefactor": 14.0}]}, "the_precursor_alone": {"about": "One dose and purge of the precursor on the clean face at 400 °C, in rev-vdW-DF2's simulation.", "gases_given_off_less_taken_up_per_nm2": {"H2(g)": 12, "Mo(CH2CHCH2)4(g)": -1.2}, "left_on_each_nm2": {"C2*": 6.6, "C*": 0.89}, "one_of_its_routes": "Mo(CH2CHCH2)4(g) → Mo(s) + 10 H2(g) + 6 C2*", "steps": [{"step": "Mo(CH2CHCH2)4(g) → Mo(CH2CHCH2)4*", "values": "as above"}, {"step": "Mo(CH2CHCH2)4* → Mo(CH2CHCH2)3(CH2CHCH)* + H*", "values": "as above"}, {"step": "Mo(CH2CHCH2)3(CH2CHCH)* → Mo(CH2CHCH2)3* + CH2CHCH*", "values": "as above"}, {"step": "Mo(CH2CHCH2)3* → Mo(CH2CHCH2)2* + CH2CHCH2*", "values": "as above"}, {"step": "Mo(CH2CHCH2)2* → Mo(CH2CHCH2)(CH2CHCH)* + H*", "values": "as above"}, {"step": "Mo(CH2CHCH2)(CH2CHCH)* → Mo(CH2CHCH2)* + CH2CHCH*", "values": "as above"}, {"step": "Mo(CH2CHCH2)* → Mo* + CH2CHCH2*", "rev-vdW-DF2": [-0.13, 0.54, 6.8, 7.8, 8.5], "r²SCAN+rVV10": [-0.14, 0.53, 6.8, 7.8, 8.5], "optB88-vdW": [-0.15, 0.51, 7.0, 8.0, 8.6], "RPBE": [-0.2, 0.51, 7.0, 8.0, 8.6], "bonds_at_the_saddle": "Mo–C 3.01 Å", "log10_prefactor": 12.5}, {"step": "CH2CHCH2* → CH2CHCH* + H*", "times": "2", "values": "as above"}, {"step": "CH2CHCH* → CHCHCH* + H*", "times": "4", "values": "as above"}, {"step": "CHCHCH* → C2H2* + CH*", "times": "4", "values": "as above"}, {"step": "C2H2* → CHC* + H*", "times": "4", "values": "as above"}, {"step": "CHC* → C2* + H*", "times": "4", "values": "as above"}, {"step": "CH* → C* + H*", "times": "4", "values": "as above"}, {"step": "2 C* → C2*", "times": "2", "values": "as above"}, {"step": "2 H* → H2*, with no saddle by assumption", "times": "10", "values": "as above"}, {"step": "H2* → H2(g)", "times": "10", "values": "as above"}, {"step": "Mo* → Mo(s)", "reaction_energy_eV": {"rev-vdW-DF2": -1.12, "r²SCAN+rVV10": -1.18, "optB88-vdW": -1.03, "RPBE": -0.99}}]}, "by_thermodynamics": {"about": "Each reactant's most favourable overall reaction by itself or with the film, whatever its rate, among the calculated solids and this network's gases, by rev-vdW-DF2's free energy at 300 °C.", "Mo(CH2CHCH2)4": {"reaction": "23 Mo(s) + Mo(CH2CHCH2)4(g) → 12 Mo2C(s) + 10 H2(g)", "electronic energy, and free energy at 200, 300 and 400 °C with each gas at 1 bar, in eV": {"rev-vdW-DF2": [-7.78, -15.34, -16.41, -17.52], "r²SCAN+rVV10": [-6.24, -13.8, -14.87, -15.99], "optB88-vdW": [-7.06, -14.62, -15.69, -16.8], "RPBE": [-4.87, -12.42, -13.49, -14.61]}, "agreement": "The functionals agree on the sign at 300 °C, where they differ by up to 2.92 eV, or 19% of its mean size."}, "O3": {"reaction": "3/2 Mo(s) + O3(g) → 3/2 MoO2(s)", "electronic energy, and free energy at 200, 300 and 400 °C with each gas at 1 bar, in eV": {"rev-vdW-DF2": [-10.72, -9.65, -9.43, -9.23], "r²SCAN+rVV10": [-11.53, -10.45, -10.24, -10.03], "optB88-vdW": [-11.21, -10.13, -9.92, -9.71], "RPBE": [-9.26, -8.18, -7.97, -7.76]}, "agreement": "The functionals agree on the sign at 300 °C, where they differ by up to 2.27 eV, or 24% of its mean size."}, "H2": "none"}, "decomposition_in_the_gas": {"method": "Single points in Gaussian bases in our DFT code, on PBE0-D3(BJ) structures, for the single steps that a search with the learned potential OrbMol-v2 found likeliest. Saddles have transition-state theory's rates, and bonds that break without one a ceiling, from rejoining at every collision. The rates are for 10 Pa of the vapour in 100 Pa of N2, and are forward ones alone, so less is lost where the products rejoin. Surfaces, chains and routes of several steps aren't counted, and can be far faster. Against 5 measured rates of silanes' and aluminium alkyls' eliminations at high pressure, the rates were off by a mean factor of 18.1 in ωB97M-V, 19.8 in PBE0-D3(BJ) and 86.0 in r²SCAN-D4. As free-energy barriers, in ωB97M-V, 8 differences between them of over 0.2 eV (0.68 on average) were 29% off, and 100% had the right sign. So ωB97M-V missed our pass mark (tenfold, with differences under 50% off and 85% right in sign). No transition metal's rate was checked, nor the slowing at low pressure. These rates aren't in the simulation.", "Mo(CH2CHCH2)4": {"fastest_at_400_°C": "Mo(CH2CHCH2)4 → Mo(CH2CHCH2)3 + CH2CHCH2", "doubts": ["Some of these results are doubtful; see the notes after them."], "log10 of a ceiling on the calculated channels' forward rate per second at 200, 300 and 400 °C": {"ωB97M-V": [0.5, 4.2, 6.1], "PBE0-D3(BJ)": [1.8, 5.1, 6.3], "r²SCAN-D4": [3.1, 5.7, 6.5], "ωB97M(2)": [-4.4, 0.2, 3.4], "CCSD(T)": [-3.0, 1.3, 4.3]}, "notes_on_the_results": {"doubts": ["ωB97M-V's energy of Mo(CH2CHCH2)4 → Mo(CH2CHCH2)3 + CH2CHCH2 is 32 kJ/mol below CCSD(T)'s 255 (both electronic), so the main value is unsure.", "The energy of Mo(CH2CHCH2)4 → Mo(CH2CHCH2)3 + CH2CHCH2 by ωB97M(2) lies 44 kJ/mol outside the other functionals' 199 to 223 (all electronic). Either side may be wrong."]}}, "O3": {"fastest_at_400_°C": "O3 → O2 + O", "log10 of a ceiling on the calculated channels' forward rate per second at 200, 300 and 400 °C": {"ωB97M-V": [0.5, 1.8, 2.7], "PBE0-D3(BJ)": [0.5, 1.8, 2.7], "r²SCAN-D4": [-1.4, 0.2, 1.4], "ωB97M(2)": [0.3, 1.6, 2.5], "CCSD(T)": [-1.6, 0.1, 1.3]}}, "H2": {"fastest_at_400_°C": "H2 → 2 H", "log10 of a ceiling on the calculated channels' forward rate per second at 200, 300 and 400 °C": {"ωB97M-V": [-39.8, -31.6, -25.8], "PBE0-D3(BJ)": [-38.0, -30.1, -24.5], "r²SCAN-D4": [-39.4, -31.3, -25.6], "ωB97M(2)": [-39.8, -31.6, -25.8], "CCSD(T)": [-40.2, -31.9, -26.1]}}}}, "simulated_growth": {"about": "Simulated every 25 °C. Growth is the metal's atoms a nm² in the last cycle, and counts from 0.15. It's unlimited, as in chemical vapour deposition, if it's over 30 or if a dose of the precursor by itself still deposits over a quarter as much after 200 to 1,900 s of it, on the shared steps, which lack any traps or routes that this cycle's add. That deposit may then still be changing, by tenfold or more. What one reactant deposits otherwise is named at about that share, and etching is a net loss of the metal. Such rates assume an endless supply of gas. Self-limited growth needn't be saturated, since the cycle may clear the residues that stop a reactant by itself. A window is where growth is self-limited, the metal's share of the deposit is within 9 at.% of the film's, the precursor doesn't go on depositing with its residues, and no foreign solid is named. One is named only if it's favoured at the end of every dose (in unlimited growth, of the precursor's), among the elements and the incomplete set of compounds, nearly all binary, that were calculated. The face also has to hold over one atom a nm² of each of its foreign elements, even if only in whole ligands, so a solid may be favoured within a window too. Of several, the one that gains most for each of its atoms is named, though another may be more stable. Where the cycles swing, and no solid passes that test in all of them, one that passes it in over half of them is named. All four functionals put every checked deposition from a halide, a carbonyl or RuO4 too far uphill, by about half of its enthalpy's mean size, so a lack of growth, or etching, may be false even where they agree.", "doubt": "As the precursor lands, a ligand already lets go of much of its hold on the metal, so its binding includes that, and its first barriers aren't those of the whole molecule. Whether a search finds such a form is partly chance, and can make similar precursors' binding differ by over 2 eV. The precursor's carbon has no sink in the model's main runs, so any that stays shuts the face, and limits the growth by assumption. A lack of deposition by the precursor alone, or a window's upper end, is therefore no sign that it's stable. In the other limit, if its carbon can also become graphite with no barrier, which may be too easy, the precursor alone first goes on depositing at 225 °C in rev-vdW-DF2. Only bare C atoms and chains become graphite, so any other fragments can jam the face, and delay that by over 100 K. Near or below the simulated amounts of O*, DFT's layers rebuild the face or react, so their saturation is unsure, and a real face may go on reacting. Whether rev-vdW-DF2 has a window rests on which adsorbates are assumed to crowd each other.", "rev-vdW-DF2": {"outcomes": {"50 to 300 °C": "no growth of Mo, with solid MoO2 favoured", "325 to 650 °C": "self-limited growth"}, "°C": [100, 150, 200, 250, 300, 350, 400], "Mo in a cycle": [0, 0, 0, 0, 0, 0.86, 1.2], "Mo from the precursor alone, with no sink for its carbon": [0, 0, 0, 0, 0, 0, 0], "Mo from the precursor alone, if its residues can form solids, and its carbon graphite, with no barrier": [0, 0, 0.084, 1.9, 22, 280, 2600], "still_changing_in_the_last_cycle": "300 to 325 °C", "earlier_cycles_that_did_grow_where_the_last_doesn't,_if_ten_or_more": {"250 °C": 17, "275 °C": 56, "300 °C": 76}, "C left in broken ligands by its first dose": [3.5, 3.6, 4.3, 13, 14, 14, 14], "at_300_°C_where_the_cycles_give_no_growth": {"left_on_each_nm2": {"O*": 14, "MoO(CH2CHCH2)*": 2.9}, "most_limiting_step": "The face is still slowly filling with C, of which the doses remove less than they bring."}}, "r²SCAN+rVV10": {"outcomes": {"50 to 300 °C": "no growth of Mo, with solid MoO2 favoured", "325 °C": "no growth of Mo", "350 to 650 °C": "self-limited growth"}, "°C": [100, 150, 200, 250, 300, 350, 400], "Mo in a cycle": [0, 0, 0, 0, 0, 0.41, 1.1], "Mo from the precursor alone, with no sink for its carbon": [0, 0, 0.027, 0, 0, 0, 0], "Mo from the precursor alone, if its residues can form solids, and its carbon graphite, with no barrier": [0, 0, 0.06, 0.4, 4.0, 46, 490], "still_changing_in_the_last_cycle": "300 to 375 °C", "earlier_cycles_that_did_grow_where_the_last_doesn't,_if_ten_or_more": {"275 °C": 19, "300 °C": 67, "325 °C": 95}, "where_the_layer_swings_from_cycle_to_cycle_so_that_the_last_ones'_mean_is_given": "100 to 125 °C", "C left in broken ligands by its first dose": [3.8, 4.1, 4.9, 7.4, 14, 14, 14], "at_325_°C_where_the_cycles_give_no_growth": {"left_on_each_nm2": {"O*": 14, "MoO(CH2CHCH2)*": 2.5}, "most_limiting_step": "None was confirmed. Making 2 OH* → H2O* + O* ten times faster both ways raises the growth a few cycles later from 0.034 to 0.07, the most of 2 tried that pile up no residue, but that gain fades. Over the last 20 of 200 more cycles the mean growth is 5.4e-05 with that haste, and 6.1e-07 without. No other step was followed so long."}}, "optB88-vdW": {"outcomes": {"50 to 325 °C": "no growth of Mo, with solid MoO2 favoured", "350 °C": "self-limited growth, with solid MoO2 favoured", "375 to 650 °C": "self-limited growth"}, "°C": [100, 150, 200, 250, 300, 350, 400], "Mo in a cycle": [0, 0, 0, 0, 0, 0.22, 1.2], "Mo from the precursor alone, with no sink for its carbon": [0.0094, 0, 0, 0, 0, 0, 0], "Mo from the precursor alone, if its residues can form solids, and its carbon graphite, with no barrier": [0.022, 0.072, 1.7, 22, 380, 4200, 31000], "still_changing_in_the_last_cycle": "350 °C", "earlier_cycles_that_did_grow_where_the_last_doesn't,_if_ten_or_more": {"300 °C": 14, "325 °C": 58}, "where_the_layer_swings_from_cycle_to_cycle_so_that_the_last_ones'_mean_is_given": "75 °C", "C left in broken ligands by its first dose": [4.6, 5.9, 12, 13, 14, 14, 14], "at_325_°C_where_the_cycles_give_no_growth": {"left_on_each_nm2": {"O*": 14, "MoO(CH2CHCH2)*": 2.9}, "most_limiting_step": "The face is still slowly filling with C, of which the doses remove less than they bring."}}, "RPBE": {"outcomes": {"50 to 300 °C": "no growth of Mo, with solid Mo4O11 favoured", "325 to 650 °C": "self-limited growth"}, "°C": [100, 150, 200, 250, 300, 350, 400], "Mo in a cycle": [0, 0, 0, 0, 0, 0.82, 0.92], "Mo from the precursor alone, with no sink for its carbon": [0, 0, 0, 0, 0, 0, 0], "Mo from the precursor alone, if its residues can form solids, and its carbon graphite, with no barrier": [0.081, 0.13, 0.21, 0.32, 0.45, 0.63, 0.85], "still_changing_in_the_last_cycle": "325 °C", "earlier_cycles_that_did_grow_where_the_last_doesn't,_if_ten_or_more": {"300 °C": 41}, "C left in broken ligands by its first dose": [7.8, 7.1, 7.8, 9.0, 11, 11, 11], "at_300_°C_where_the_cycles_give_no_growth": {"left_on_each_nm2": {"O*": 14, "MoO(CH2CHCH2)*": 2.9}, "most_limiting_step": "2 OH* → H2O* + O*, in the dose and purge of H2. Its barrier on the bare face is 0.52 eV. Made ten times faster both ways, it raises the growth a few cycles later from 3.5e-07 to 1.6e-05, the most of 2 tried that pile up no residue. Over the last 20 of 200 more cycles the mean growth is 1.6e-05 with that haste, and 3.2e-07 without."}}, "rev-vdW-DF2, if every adsorbate crowds every other": {"50 °C": "no growth of Mo", "75 to 200 °C": "no growth of Mo, with solid C favoured", "225 to 650 °C": "no growth of Mo, with solid MoO2 favoured"}}, "one_simulated_cycle": {"about": "Cycle 26 of rev-vdW-DF2's simulation at 375 °C, on each nm². Only the largest amounts are given.", "doses": [{"dose": "Mo(CH2CHCH2)4", "gases_given_off_less_taken_up": {"H2(g)": 12, "Mo(CH2CHCH2)4(g)": -1.2, "CO(g)": 0.026}, "left_after_its_purge": {"O*": 14, "C2*": 6.5, "C*": 0.89}}, {"dose": "O3", "gases_given_off_less_taken_up": {"O2(g)": 22000000, "O3(g)": -15000000, "CO2(g)": 14}, "left_after_its_purge": {"O*": 16}}, {"dose": "H2", "gases_given_off_less_taken_up": {"H2O(g)": 1.2, "H2(g)": -1.2}, "left_after_its_purge": {"O*": 14}}]}, "simulated_window_up_to_400_°C": {"rev-vdW-DF2": "325 to 400 °C", "r²SCAN+rVV10": "350 to 400 °C", "optB88-vdW": "375 to 400 °C", "RPBE": "325 to 400 °C", "agreement": "All have one, and share 375 to 400 °C.", "rev-vdW-DF2, if every adsorbate crowds every other": "none", "rev-vdW-DF2, if the steps whose tops weren't found have no barrier": "325 to 400 °C", "what the precursor's own deposition leaves of each window if its carbon can also become graphite with no barrier": {"rev-vdW-DF2": "none", "r²SCAN+rVV10": "none", "optB88-vdW": "none", "RPBE": "none"}, "caveat": "Within rev-vdW-DF2's window, a long dose of the precursor by itself favours solid C. It might go on decomposing on that solid, which the model can't show, so a real window may end far lower.", "solids_within_a_cycle": "At 375 °C rev-vdW-DF2 favours solid C after Mo(CH2CHCH2)4, by 0.47 eV an atom; and MoO2 after O3, by 1.67 eV an atom; and MoO2 after H2, by 0.13 eV an atom. The model keeps such atoms on top, for another dose to remove, so a real film may be less pure, or that solid.", "self-limited growth, without the window's other conditions": {"rev-vdW-DF2": "325 to 400 °C", "r²SCAN+rVV10": "350 to 400 °C", "optB88-vdW": "350 to 400 °C", "RPBE": "325 to 400 °C"}}}